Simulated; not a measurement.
{"material": "amorphous In₆₂Al₁₆Ga₁₅Sn₇ oxide", "nominal_atomic_percent": {"Al": 6.31, "Ga": 5.92, "In": 24.46, "O": 60.55, "Sn": 2.76}, "how_its_cells_were_made": "The learned potential PET-MAD-S 1.6 cooled 6 melts of about 100 atoms (starting temperature 3200 to 3700 K) at 69 to 82 K/ps, with its pressure corrected to DFT's, to 45% of their starting temperature, and then to 300 K in a few ps. VASP, in r²SCAN+rVV10 without spin, then relaxed each glass's atoms and volume at 0 K. Springs kept the hot anions from pairing. So fast a quench leaves more disorder than a real glass has, and the composition may really crystallise or unmix.", "cell": "Number 5 of 6. One cell's values scatter about the glass's.", "atoms_in_the_cell": {"Al": 6, "Ga": 6, "In": 24, "O": 60, "Sn": 3}, "structure": {"method": "A learned potential's quench, last relaxed in r²SCAN+rVV10 by our DFT code.", "cubic_cell_side_angstrom": 10.803, "positions_angstrom": {"Al": [[3.94, 5.9, 2.07], [10.45, 10.52, 5.28], [9.84, 3.53, 2.96], [5.79, 7.07, 4.64], [8.06, 8.39, 2.76], [8.36, 2.16, 6.15]], "Ga": [[6.79, 3.81, 4.22], [3.44, 7.32, 7.05], [5.12, 2.34, 6.62], [1.12, 0.09, 2.09], [9.16, 6.8, 0.15], [2.38, 8.32, 2.53]], "In": [[1.93, 3.46, 1.08], [1.52, 6.07, 9.02], [7.64, 1.23, 2.42], [4.4, 2.2, 2.75], [4.68, 4.56, 9.4], [8.58, 6.0, 5.16], [9.85, 1.73, 10.76], [1.99, 2.96, 8.61], [3.55, 4.73, 4.74], [1.72, 10.0, 7.89], [8.98, 9.54, 7.53], [3.58, 0.54, 10.33], [6.8, 4.48, 0.89], [3.58, 10.1, 5.09], [4.16, 8.02, 10.26], [6.69, 7.0, 7.58], [7.17, 9.55, 10.54], [0.28, 4.29, 5.93], [5.6, 10.01, 7.76], [0.96, 7.56, 5.6], [6.81, 10.38, 4.85], [0.21, 6.41, 2.46], [5.02, 9.52, 2.16], [8.42, 4.53, 8.4]], "O": [[10.48, 2.83, 4.46], [8.25, 10.08, 3.36], [1.19, 0.31, 6.06], [9.12, 7.16, 2.0], [2.3, 9.2, 9.98], [5.1, 7.19, 6.28], [10.65, 6.04, 4.7], [10.15, 8.88, 5.81], [7.69, 0.76, 0.31], [2.22, 8.68, 4.39], [8.76, 2.59, 9.2], [6.83, 8.56, 1.53], [8.39, 5.24, 10.56], [5.25, 0.47, 6.05], [10.64, 9.84, 8.73], [0.04, 10.79, 0.6], [0.22, 0.11, 3.71], [4.99, 9.92, 0.1], [3.28, 1.12, 4.22], [2.55, 6.1, 5.93], [5.96, 8.31, 9.09], [0.19, 4.45, 1.99], [5.21, 8.93, 4.22], [3.39, 4.15, 2.59], [7.56, 2.05, 4.58], [7.48, 7.54, 4.18], [3.93, 7.72, 1.51], [6.44, 5.2, 8.48], [0.67, 4.51, 7.94], [8.5, 4.55, 3.52], [8.71, 6.47, 7.31], [6.62, 5.36, 5.29], [3.63, 2.09, 0.8], [6.07, 3.17, 10.27], [2.83, 10.12, 2.09], [5.03, 3.21, 4.93], [2.07, 3.35, 5.47], [2.24, 6.42, 2.68], [6.33, 3.24, 2.46], [5.01, 5.55, 0.61], [2.38, 0.96, 8.71], [4.79, 6.11, 3.59], [1.38, 1.92, 2.41], [9.08, 3.76, 6.51], [9.13, 0.54, 6.18], [5.74, 0.53, 2.94], [3.65, 6.6, 8.79], [3.61, 9.28, 7.1], [6.91, 2.31, 7.26], [7.58, 10.59, 8.7], [7.15, 9.06, 6.56], [1.51, 7.75, 7.62], [2.63, 4.53, 10.06], [5.14, 0.9, 8.87], [0.22, 6.87, 10.45], [3.98, 3.33, 7.74], [0.77, 2.68, 10.32], [9.0, 8.5, 10.29], [0.67, 8.5, 1.76], [9.19, 2.39, 1.82]], "Sn": [[6.96, 1.68, 9.3], [0.29, 8.98, 10.55], [1.41, 1.75, 4.43]]}}, "density": {"method": "The volume that VASP's r²SCAN+rVV10 gave after the learned potential's quench.", "known_error": "It was 4% from the measured density (root mean square) in 45 oxide glasses and dense films.", "g_per_cm3": 6.13}, "thermal_conductivity": {"method": "Calculated by the harmonic theory of Allen and Feldman, in r²SCAN+rVV10 without spin, by our plane-wave PAW DFT code. That relaxed the cell's atoms again at its volume, to 0.003 eV/Å, and found its force constants by perturbation theory, at 500 eV and Γ. They were interpolated to 4×4×4 wavevectors, with the long-ranged forces of the Born charges. A mode's diffusivity sums its couplings to the others by the heat flux, and we gave that sum's delta function a Gaussian's standard deviation of 1.1 meV, which is four spacings of the lower half of the modes. The modes have Bose–Einstein statistics, and the structure is frozen at every temperature. Anharmonicity, the long free paths of sound waves, any electrons' heat and a film's interfaces are left out.", "known_error": "It usually reads low, and it failed its check on films. For about 55 bulk oxide glasses at room temperature, it gave a median 0.8 of the measured value, and 0.65 to 1.1 for eight in ten. About a quarter of those were measured as diffusivities, which we multiplied by our own heat capacities. For 19 oxide and nitride films the median was 0.8 too, but that range was 0.5 to 1.6, and it predicted the changes between one laboratory's films no better than assuming none. In–Zn and In–Ga–Zn oxides read 0.45 to 0.75, and no oxide of Hf or Zr could be checked. Other temperatures are nearly unchecked, and the cold values can be much lower still, as Si₃N₄'s was at 100 K.", "cautions": ["Some of these results are doubtful; see the notes after them."], "at_300_k_w_per_m_k": 0.794, "along_x_y_and_z_at_300_k_w_per_m_k": [0.872, 0.778, 0.733], "by_temperature_w_per_m_k": {"100 K": 0.445, "150 K": 0.582, "200 K": 0.678, "250 K": 0.746, "300 K": 0.794, "400 K": 0.853, "500 K": 0.885, "600 K": 0.904}, "notes_on_the_results": {"cautions": ["In this cell, some interpolated modes away from Γ are imaginary, and are left out.", "In this cell, halving or doubling the Gaussian changes the value at 100 K by 14%."]}}, "dielectric_response": {"method": "Perturbation theory in r²SCAN+rVV10 by our DFT code, on a shifted 2×2×2 mesh, with the ions' part from the harmonic modes at Γ. One soft mode can dominate that part in a cell.", "known_error": "These weren't themselves checked against measurements. In 356 oxide cells both constants were a median 2% above those of a method in VASP, whose static constant erred by about 25% against measured oxides. That one was 1.6 to 1.8 times too high for five of nine films with much La or Zr, and only 0.4 to 0.6 of the four highest measured constants, those of Nb₂O₅, SrTa₂O₆, LaLuO₃ and a bismuth borate.", "electronic_dielectric_constant": 4.07, "static_dielectric_constant": 15.4, "mean_born_charges_e": {"Al": 2.85, "Ga": 2.94, "In": 3.24, "O": -2.07, "Sn": 3.94}}, "run_times": ["r²SCAN+rVV10 relaxation, perturbation theory with a field and Allen–Feldman sums in our DFT code (99 atoms): 628 s on 16 vCPUs (AMD EPYC)."]}